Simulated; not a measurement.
{"formula": "Ba2Ti2O5", "space_group": "P4/mmm", "property": "plasma frequency and Fermi velocity", "method": {"name": "r²SCAN+U (U = 1.4 eV on Ti)", "program": "The DFT code and BoltzTraP2 26.3.1", "known_error": "In our tests on 28 metals, its plasma frequencies missed the measured ones by 13% in the median and were mostly too high, most of all in the magnets Fe and FeSn, at 1.7 and 2.6 times the measured."}, "notes": ["BoltzTraP2 interpolated the bands from 207 irreducible k-points. The sums over the Fermi surface are at 300 K, without spin–orbit coupling. The plasma frequency is Drude's, unscreened. All electrons are taken to have one mean free path λ, which isn't calculated. Correlations that make electrons heavier are left out.", "These figures depend on the U, and this method can leave a real Mott insulator metallic.", "These are the figures of the magnetic order that is given, and can change much with that order.", "The remaining notes are on the crystal's structure and ground state.", "r²SCAN+U can choose the wrong magnetic order, or give one to a crystal that really has none.", "A U can give moments to a compound with one d electron that really has none, as it does the metal SrVO₃, and VO₂, whose ions really pair."], "caution": "Some of these results are doubtful; see the notes after them.", "structure": {"cell": {"a": 3.981, "c": 8.2}, "sites": [["Ba", "1a", 0, 0, 0], ["Ba", "1b", 0, 0, 0.5], ["Ti", "2h", 0.5, 0.5, 0.2396], ["O", "1c", 0.5, 0.5, 0], ["O", "4i", 0, 0.5, 0.2575]], "relaxed_in": "r²SCAN+U (U = 1.4 eV on Ti)", "starting_structure": "a calculated one from the Open Quantum Materials Database"}, "values": {"plasma_frequency_eV": 1.39, "rms_fermi_velocity_1e5_m_per_s": 2.87, "resistivity_times_mean_free_path_1e-16_ohm_m2": 75.1, "lowest_plasma_frequency_eV": 0.49, "highest_plasma_frequency_eV": 1.67, "resistivity_times_mean_free_path_along_best_axis_1e-16_ohm_m2": 52.8, "resistivity_times_mean_free_path_along_worst_axis_1e-16_ohm_m2": 488}, "ground_state": {"method": "r²SCAN+U", "program": "dft", "energy_above_hull_meV_per_atom": 60, "magnetic_order": "antiferromagnetic"}, "notes_on_the_results": {"notes": ["The plasma frequency is 1.67 eV in the ab plane and 0.49 along c, with a root mean square of 1.39.", "The resistivity times λ is 52.8 × 10⁻¹⁶ Ω m² in the ab plane and 488 along c, with a harmonic mean of 75.1.", "In this method it has few carriers, whose number rests on a slight overlap of the bands, so these figures are only rough.", "The remaining notes are on the crystal's structure and ground state.", "Another structure of this formula, one from the Materials Project in space group Imma, lies 12 meV per atom below the crystal.", "The lowest calculated mixture of competing phases rests on the fitted energy of Ti, with which that metal's compounds are usually off by 0.1 eV for each of its atoms, and seldom by over 0.3. Alloys and other metal-rich compounds of Ti are left out in r²SCAN+U, and one of them might lower the mixture.", "The crystal comes out as a metal with its U, which suits insulators: a U favours moments, and an order of charges or orbitals that would open a gap can be missed."]}, "run_times": {"this_property": ["r²SCAN+U single point with band energies, 5 runs (18 atoms, 400 k-points, spin-polarised): from 15 s (bands at 40 k-points) to 44 s (bands at 320 k-points) on 16 vCPUs (AMD EPYC), summing to 2.7 min.", "BoltzTraP2, band interpolation and Boltzmann transport, 3 runs (18 atoms, 14 bands): from 3 s (40 irreducible k-points) to 3 s (207 irreducible k-points) on 4 vCPUs (AMD EPYC), summing to 9 s.", "Together these used 44 vCPU-minutes."]}}